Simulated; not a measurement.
{"formula": "K8Bi2Te", "space_group": "Immm", "property": "spin–orbit splittings at the band edges", "method": {"name": "r²SCAN with spin–orbit coupling", "program": "dft", "known_error": "In our tests on 11 semiconductors with no atom heavier than tellurium, r²SCAN's split-off energies were typically 5% under the measured ones (in Carrier and Wei, arXiv:cond-mat/0403409), while its gaps are usually too narrow, and its spin splittings have had only one test against measurement (Sakano et al., arXiv:1205.3005)."}, "notes": ["The bands, and so the gap, were made self-consistent with spin–orbit coupling, with no atom moved.", "The crystal has an inversion, which with time reversal keeps every level twofold, so no band's spins are split.", "Coordinates of k are in the reciprocal axes of the conventional cell.", "The remaining notes are on the crystal's structure and ground state.", "The ground state's two gaps alone don't show whether spin–orbit coupling has inverted the bands.", "Without spin–orbit coupling, the gap in r²SCAN+rVV10 of a compound of Pb, Bi or Po can be far wider than the real one, as it is in PbTe and Bi₂Te₃.", "With spin–orbit coupling a gap in r²SCAN+rVV10 is usually too narrow, unless the bands are inverted, so it needn't be nearer the real one than the gap without."], "caution": "Some of these results are doubtful; see the notes after them.", "structure": {"cell": {"a": 5.971, "b": 8.34, "c": 17.954}, "sites": [["K", "4g", 0, 0.2749, 0], ["K", "4i", 0, 0, 0.1842], ["K", "8l", 0, 0.2363, 0.3488], ["Bi", "4j", 0.5, 0, 0.3208], ["Te", "2b", 0, 0.5, 0.5]], "relaxed_in": "r²SCAN+rVV10", "starting_structure": "a calculated one from the Alexandria database"}, "values": {"r²SCAN_gap_without_the_coupling_eV": 0.7, "r²SCAN_gap_with_the_coupling_eV": 0.36, "valence_top_at": "zone-boundary point k = (0, 0, 1)", "conduction_bottom_at": "Γ", "valence_spin_splitting_meV": 0, "valence_spin_splitting_coefficient_α_eV_Å": 0, "conduction_spin_splitting_meV": 0, "conduction_spin_splitting_coefficient_α_eV_Å": 0}, "ground_state": {"method": "r²SCAN+rVV10", "program": "dft", "energy_above_hull_meV_per_atom": 7, "magnetic_order": "none"}, "notes_on_the_results": {"notes": ["In so narrow a gap the coupling may have inverted the bands, which this calculation doesn't check.", "Without the coupling, neither edge is a threefold level that lies clear of the other bands, so no split-off energy is given."]}, "run_times": {"this_property": ["r²SCAN single point, 2 runs (11 atoms): 5 s (24 k-points) and 10 s (120 k-points) on 4 vCPUs (AMD EPYC).", "r²SCAN single point with band energies (11 atoms, 48 k-points, bands at 78 k-points): 14 s on 16 vCPUs (Intel Xeon).", "r²SCAN single point with band energies (11 atoms, 48 k-points, bands at 16 k-points): 9 s on 4 vCPUs (AMD EPYC).", "r²SCAN+SOC single point with band energies (11 atoms, 48 k-points, with a search for the band edges over many further k-points): 19 s on 16 vCPUs (Intel Xeon).", "Together these used 10 vCPU-minutes."]}}